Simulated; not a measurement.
{"formula": "RaPuO4(OH)·H2O", "space_group": "P-1", "property": "refractive index and optical absorption", "method": {"name": "r²SCAN by independent particles, moved to HSE06's gap, without excitons, local fields, phonons or spin–orbit coupling", "program": "dft", "known_error": "We have no test on magnets, and in our tests on 54 other crystals with direct gaps over 1.2 eV, it missed the refractive index measured below the gap by 3% on average."}, "notes": ["In a magnet one shift for all transitions is crude, and those within an ion's own shell, which colour many such crystals, are missing. With Pu, spin–orbit coupling could lower the edge by anything from almost nothing to about 1.2 eV, and no value from this spectrum is corrected for that. If p, d or f levels of Pu form a band edge, spin–orbit coupling mixes them, which can brighten a weak or forbidden transition, though not one that parity forbids, and can shrink the spread between polarisations. r²SCAN misplaces the f levels of Pu, so the transitions from or to them are unreliable.", "Spin–orbit coupling, which is left out, splits a partly filled f shell, and may change the gap and this spectrum markedly.", "The onsets share the error of HSE06's gap. We have no test on such magnets, and in our tests on four magnetic dioxides of actinides HSE06 missed the measured gap by 0.3 eV on average.", "Coordinates of k are in the reciprocal axes of the conventional cell.", "The remaining notes are on the crystal's structure and ground state.", "Nearly all the compounds of Ra from which the hull is built are copies of like elements' compounds, so a missing competing phase is likelier than usual.", "A partly filled 5f shell has several states in r²SCAN, and a calculation can end in one that is up to 0.1 eV per atom above the lowest, with another gap and another ranking of the magnetic orders.", "r²SCAN puts the filled 5f levels of plutonium too high and the empty ones too low, so the real gap may be much wider than r²SCAN's, as it was by 1.5 to 2 eV in our tests of three dioxides.", "With spin–orbit coupling a gap in r²SCAN is usually too narrow, so it needn't be nearer the real one than the gap without.", "r²SCAN can choose the wrong magnetic order, or give one to a crystal that really has none."], "caution": "The crystal's structure or ground state is in some doubt; see the notes after the results.", "values": {"refractive_index_at_long_wavelengths": 1.89, "electronic_permittivity": 3.59, "refractive_index_at_589_nm": 1.95, "refractive_index_at_589_nm_by_polarisation": {"at 58° from b": 1.79, "at 36° from b": 1.99, "at 17° from a": 2.05}, "birefringence_at_long_wavelengths": 0.242, "birefringence_at_589_nm": 0.264, "abbe_number": 22, "onset_of_direct_absorption_at_1_per_μm_eV": 3.83, "onset_above_band_gap_eV": 0.19, "onset_of_direct_absorption_at_10_per_μm_eV": 4.09, "direct_absorption_at_589_nm_per_μm": 0, "efficiency_of_an_ideal_solar_cell_0.5_μm_thick_by_direct_absorption_percent": 0.3}, "structure": {"cell": {"a": 6.85, "b": 7.071, "c": 7.588, "alpha": 89.81, "beta": 65.52, "gamma": 65.42}, "sites": [["Ra", "2i", 0.2137, 0.4531, 0.166], ["Pu", "1a", 0, 0, 0], ["Pu", "1h", 0.5, 0.5, 0.5], ["O", "2i", 0.073, 0.2293, 0.9807], ["O", "2i", 0.2143, 0.4959, 0.5382], ["O", "2i", 0.2465, 0.843, 0.0678], ["O", "2i", 0.2935, 0.8623, 0.6653], ["O", "2i", 0.3253, 0.0751, 0.338], ["O", "2i", 0.4691, 0.4269, 0.7427], ["H", "2i", 0.2629, 0.9511, 0.5721], ["H", "2i", 0.3596, 0.9499, 0.2556], ["H", "2i", 0.479, 0.0632, 0.3253]], "relaxed_in": "r²SCAN", "starting_structure": "a guess, made by putting other elements into another crystal's structure, with its cell estimated from like compounds, by learned potentials and a fit to DFT's volumes"}, "ground_state": {"method": "r²SCAN", "program": "dft", "energy_above_hull_meV_per_atom": 2, "magnetic_order": "ferrimagnetic"}, "notes_on_the_results": {"notes": ["Every transition is moved up by 1.42 eV, which makes the least direct gap 3.64 eV, as in HSE06. That is also its band gap.", "The transition across r²SCAN's least direct gap, at the zone-boundary point k = (0, 0.5, −0.5), is forbidden or nearly so: its Kane energy 2|p|²/m is under 0.01 eV. No transition at that point up to 3.0 eV higher has a mean Kane energy of 1 eV.", "Some polarisation reaches 1 per μm at 3.79 eV, and at 3.89 eV all of them do, a spread of 0.10 eV. The first polarisation lies at 52° from c and the last at 33° from a, 84° apart.", "Up to 11 eV, the mean ε₂, smoothed by 0.1 eV, has peaks of 3.4 at 4.4 eV, 3.7 at 7.2 eV, 3.1 at 8.1 eV and 3.4 at 9.4 eV.", "The remaining notes are on the crystal's structure and ground state.", "The ground state's moments on plutonium are the spins alone, without the orbital moments that spin–orbit coupling brings. The real moments on plutonium, and their order, may be quite different, or they may vanish.", "Its opposed Pu moments are equal, as in an antiferromagnet, and it counts as ferrimagnetic only because no symmetry relates their sites."]}, "run_times": {"this_property": ["HSE06 single point with band energies, 2 runs (22 atoms, 3×3×3 k-mesh, bands at 8 k-points, spin-polarised): 7.9 to 8.1 min each on 32 vCPUs (Intel Xeon).", "PBEsol+U single point, 2 runs (22 atoms, 12 k-points, spin-polarised): 26 to 32 s each on 4 vCPUs (Intel Xeon).", "PBEsol+U search for the lowest filling of the orbitals (22 atoms, 12 k-points, spin-polarised, light settings): 18 s on 4 vCPUs (Intel Xeon).", "r²SCAN single point with independent-particle optics, 2 runs (22 atoms, 144 k-points, spin-polarised): 2.0 min (1 k-point for the optics, 66 empty bands) and 28 min (99 empty bands, k·p interpolation between the k-points) on 16 vCPUs (Intel Xeon).", "Together these used 17 vCPU-hours."]}}